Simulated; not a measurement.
{"formula": "Ga2AlN3", "space_group": "Imm2", "property": "point defect", "of": {"defect": "Ga vacancy"}, "method": {"name": "HSE06 supercell at one k-point, with the atoms held where r²SCAN left them after a search in PBEsol, and corrected for its size", "program": "VASP 6.6.1, with our DFT code for the band gap and the permittivities, and pydefect 0.10.1 for the correction", "known_error": "This sort of defect wasn't checked systematically, but donors' levels deeper than 0.1 eV were 0.3 eV from measured ones on average, and anion vacancies' 0.5 eV; it binds localised holes less deeply than our study in r²SCAN, by up to 2 eV in the widest gaps."}, "notes": ["At a charge of −1 or above, the vacancy's holes can bond the anions around it in many ways. So further starting structures brought those anions together, or moved one towards the empty site. The most promising new structures, if any, were also relaxed in r²SCAN, and count where it finds them clearly lower. A still lower one isn't ruled out.", "The remaining notes are on the crystal's structure and ground state.", "The gap in r²SCAN is typically 20 to 30% too narrow, by our tests."], "caution": "Some of these results are doubtful; see the notes after them.", "values": {"host_band_gap_eV": 3.77, "stable_charges": [3, 0, -1, -2, -3], "further_charges_may_be_stable": true, "transition_levels": [{"charges": "+3/0", "above_valence_band_eV": 0.91, "below_conduction_band_eV": 2.86}, {"charges": "0/-1", "above_valence_band_eV": 1.87, "below_conduction_band_eV": 1.89}, {"charges": "-1/-2", "above_valence_band_eV": 2.09, "below_conduction_band_eV": 1.67}, {"charges": "-2/-3", "above_valence_band_eV": 2.64, "below_conduction_band_eV": 1.12}]}, "structure": {"cell": {"a": 3.151, "b": 9.453, "c": 4.451}, "sites": [["Ga", "4d", 0, 0.3341, 0], ["Al", "2a", 0, 0, 0.0011], ["N", "2b", 0, 0.5, 0.7377], ["N", "4d", 0, 0.1627, 0.7565]], "relaxed_in": "r²SCAN", "starting_structure": "a calculated one from the Alexandria database"}, "ground_state": {"method": "r²SCAN", "program": "our DFT code", "energy_above_hull_meV_per_atom": 13, "magnetic_order": "none"}, "notes_on_the_results": {"notes": ["Charges from +3 to −3 were calculated, in a supercell of 72 atoms whose images lie 9.5 Å apart. There, at one mean-value k-point, away from Γ, VASP relaxed 47 defect structures with PBEsol, and then, with r²SCAN, the best at each charge that the defect held. A relaxation stops, often at its first step in the second functional, once it is predicted to gain under 4 meV more in the first or 8 meV in the second, and that gain is counted. One that runs out of steps may have up to 50 meV left. The size correction (after Kumagai and Oba) uses a static permittivity of 9.2.", "VASP then ran HSE06 on eight of the defect's structures and on the perfect cell, with the atoms held. Those are the states that were stable in r²SCAN or might become so, and the hybrid hasn't tested any other charge. The valence-band top is the perfect cell's highest level, moved by r²SCAN's step from its k-point to the true top, and the gap of 3.8 eV is HSE06's by our DFT code.", "As the Fermi level rises through the gap, the defect's charge goes from +3 to 0, then −1, then −2, then −3. (+3/0) lies 0.91 eV above the valence-band top and 2.86 eV below the conduction-band bottom. It takes more than one electron at once (negative U), and there the charge +2 lies 0.30 eV higher and +1 lies 0.04 eV higher. (0/−1) lies 1.87 eV above the valence-band top and 1.89 eV below the conduction-band bottom. (−1/−2) lies 2.09 eV above the valence-band top and 1.67 eV below the conduction-band bottom. (−2/−3) lies 2.64 eV above the valence-band top and 1.12 eV below the conduction-band bottom.", "Counting from the valence-band top, the study from r²SCAN's energies, in the same gap, has (+3/+1) at 0.66 eV; (+1/0) at 0.82 eV; (0/−1) at 1.84 eV; (−1/−2) unsettled at 2.18 eV; (−2/−3) at 2.89 eV. That study's energy at a charge of −2 isn't plain r²SCAN's, whose self-interaction tends to spread a carrier. The trapped hole's energy is taken from its orbital, as calculated in the same structure without that carrier.", "At a charge of −3, its 4 nearest N (at first 1.95 Å away) move about 0.15 Å outwards. At a charge of −2, with one unpaired electron and 78% of the atoms' spin on two N, its 4 nearest N (at first 1.95 Å away) move about 0.15 Å outwards. At a charge of −1, with two unpaired electrons and 81% of the atoms' spin on four N, its 4 nearest N (at first 1.95 Å away) move about 0.15 Å outwards. At a charge of 0, with three unpaired electrons and 82% of the atoms' spin on four N, its 4 nearest N (at first 1.95 Å away) move about 0.2 Å outwards. At a charge of +3, one N atom nearby moves 2.1 Å, into the empty site, and then has 3 N at 1.54 Å.", "With self-interaction taken out, the study in r²SCAN traps a hole 2.89 eV from the valence-band top, at a charge of −2. Methods can differ by half an eV or more on such a carrier, even on one structure.", "Each charge's spin was chosen at a k-point that splits degenerate levels, and in PBEsol unless another came close there, so a higher one may be the true one. At a charge of +3 it has in effect become N on Ga's site beside a vacancy of N. No barrier to that change was calculated, so a plain vacancy may persist, with other levels. Only the nearest neighbours are listed, so longer bonds may be left out.", "The charge −1 is stable by only 0.11 eV, which is within this method's error, so it may not be stable at all. HSE06 often makes so wide a gap too narrow, by a few tenths of an eV or, in the widest, by over 2 eV, so levels may lie further from one edge or both than is given, and one just inside the true gap may be missed."]}, "run_times": {"this_property": ["Our DFT code, r²SCAN single point (6 atoms, 135 k-points): 6 s on 4 vCPUs (Intel Xeon Platinum 8488C).", "Our DFT code, HSE06 single point (6 atoms, 135 k-points): 12 s on 16 vCPUs (AMD EPYC).", "Our DFT code, r²SCAN single point with band energies (6 atoms, 243 k-points, bands at 4 k-points): 9 s on 4 vCPUs (Intel Xeon Platinum 8175M).", "Our DFT code, r²SCAN DFPT Γ-point phonons, permittivity and Born charges with their ground state (6 atoms, 240 k-points, further k-points of its own for the field's response): 40 s on 4 vCPUs (Intel Xeon 6975P-C).", "pydefect, finite-size charge corrections, 67 runs: 2 to 5 s each on 4 vCPUs, summing to 2.6 min.", "Its runs, timed or not, include those on the perfect crystal, and the semilocal search for the defect's structures."]}}